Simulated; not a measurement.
{"formula": "W3Co3N", "space_group": "Fd-3m", "property": "magnetic ground state among collinear orders", "method": {"name": "r²SCAN", "program": "dft", "known_error": "On metals of V to Ni other than oxides and halides in our tests, it told rightly whether a magnet has a net moment or is an antiferromagnet in 82 of 96, made strong magnets' net moments 14% too large on average, and gave moments to 13 of 22 that have no magnetic order. Its competing phases and elements may have used one too. Put on one zero, their energies agreed within 0.13 meV per atom in nine of ten, but about one magnetic run in fifty ended in another state."}, "notes": ["The moments are spins alone, and a site's is that within a sphere whose radius is about 0.4 of its atom's shortest bond.", "A label such as Co1 counts that element's sites, in the structure's order.", "The values with spin–orbit coupling rest on a further run, with no atom moved and the spins started along c. All the others leave it out.", "Moments that are too large can reverse the polarisation's sign, as they do in iron.", "In our tests r²SCAN made most magnetic metals' net moments too large, a few by over half. A weak moment can be several times too large, and even a large one may not be real.", "r²SCAN puts the magnetic metals Cr, Fe and Co too low in energy beside many of their compounds, so this crystal's energy above the hull may be too high."], "caution": "Some of these results are doubtful; see the notes after them.", "structure": {"origin_choice": 2, "cell": {"a": 10.999}, "sites": [["W", "48f", 0.425, 0.125, 0.125], ["Co", "16c", 0, 0, 0], ["Co", "32e", 0.2054, 0.2054, 0.2054], ["N", "16d", 0.5, 0.5, 0.5]], "relaxed_in": "r²SCAN", "starting_structure": "a calculated one from the Materials Project"}, "values": {"magnetic_order": "ferromagnetic", "kind_of_order_is_decided_in_this_method": true, "net_moment_μB_per_formula_unit": 5.42, "magnetisation_T": 0.76, "site_moments_μB": {"W": 0.08, "Co1": 1.81, "Co2": 1.71}, "spin_polarisation_at_fermi_level_percent": -9, "with_spin_orbit": {"sizes_of_spin_moments_μB": {"Co": {"from": 1.7, "to": 1.81}}, "net_spin_moment_μB_per_formula_unit": 5.39}, "without_it_on_the_same_k_points": {"sizes_of_spin_moments_μB": {"Co": 1.75}, "net_spin_moment_μB_per_formula_unit": 5.45}, "list_of_orders": [{"order": "parallel spins", "energy_meV_per_magnetic_atom": 0}, {"order": "spins opposed in half of the Co1–Co2 pairs at 2.36 Å, none of the Co1–Co1 pairs at 3.89 Å and all of the Co2–Co2 pairs at 4.01 Å", "energy_meV_per_magnetic_atom": 78}, {"order": "spins opposed in half of the Co1–Co2 pairs at 2.36 Å, 2/3 of the Co1–Co1 pairs at 3.89 Å and all of the Co2–Co2 pairs at 4.01 Å", "energy_meV_per_magnetic_atom": 97}, {"order": "spins opposed in all of the Co1–Co2 pairs at 2.36 Å, none of the Co1–Co1 pairs at 3.89 Å and none of the Co2–Co2 pairs at 4.01 Å", "energy_meV_per_magnetic_atom": 131}]}, "ground_state": {"method": "r²SCAN", "program": "dft", "energy_above_hull_meV_per_atom": 81}, "notes_on_the_results": {"notes": ["By their coarse meshes of k-points, the list's energies can be several meV off.", "The polarisation is averaged over about 0.1 eV, and is negative since it favours the minority spin.", "This is the lowest state found from ten collinear starts. The list's distances and energies, per Co, are from rougher runs with fewer k-points, on the structure relaxed from parallel spins. With the two compared states relaxed and with the full k-points, the best other state lies 67 meV per Co higher. The list leaves out further states, from +144 up."]}}